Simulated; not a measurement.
{"formula": "Ti2Co", "space_group": "Cmcm", "property": "relaxed structure and formation energy", "method": {"name": "r²SCAN", "program": "dft", "known_error": "On alloys and other crystals with few anions or none in our tests, it missed measured formation enthalpies by 0.05 eV per atom and volumes by 1.5% on average. Its competing phases and elements may have used any of our builds. Put on one zero, their energies agreed within 0.13 meV per atom in nine of ten, but about one magnetic run in fifty ended in another state."}, "notes": ["A learned potential took the relaxation's first steps, and DFT finished it. No distortion of lower symmetry was looked for, except any that an order of spins or orbitals brings, so the crystal may be unstable against one.", "The hull is built from a list of measured and predicted phases of these elements, in the same method. Most of those were relaxed by a learned potential and then loosely by DFT, which in a few left the potential's cell as it was.", "In our tests the cohesive energies of 22 transition metals missed by 0.4 eV per atom on average, and a compound carries its elements' errors in proportion.", "The states at the Fermi level are averaged over about 0.1 eV.", "A label such as Ti1 counts that element's sites, in the structure's order.", "The formation energy is relative to ω-Ti (lower in r²SCAN than its usual form) and ferromagnetic fcc Co (lower in r²SCAN than its usual form).", "r²SCAN puts the magnetic metals Cr, Fe and Co too low in energy beside many of their compounds, so one that has been made can seem unstable, most of all where that element is among its competing phases. In our tests, the formation energies of CoSb, Co₂P, Zr₂Co, HfCo₂, FeGe, FeSi and Cr₃Si lay about 0.1 to 0.2 eV per atom above measured ones, but those of Pt's alloys with Cr or Fe (CrPt₃, FePt, FePt₃ and Fe₃Pt) lay about as far below."], "caution": "Some of these results are doubtful; see the notes after them.", "structure": {"cell": {"a": 5.058, "b": 8.301, "c": 8.245}, "sites": [["Ti", "4a", 0, 0, 0], ["Ti", "4c", 0, 0.2143, 0.25], ["Ti", "8f", 0, 0.335, 0.571], ["Co", "8g", 0.2472, 0.4509, 0.25]], "relaxed_in": "r²SCAN", "before_relaxation": {"source": "a calculated one from the Open Quantum Materials Database", "space_group": "Cmcm", "cell": {"a": 5.047, "b": 8.332, "c": 8.22}, "sites": [["Ti", "4a", 0, 0, 0], ["Ti", "4c", 0, 0.2096, 0.25], ["Ti", "8f", 0, 0.3344, 0.57], ["Co", "8g", 0.2474, 0.4444, 0.25]]}}, "values": {"formation_energy_eV_per_atom": -0.19, "energy_above_hull_meV_per_atom": 82, "cohesive_energy_eV_per_atom": 4.89, "band_gap_eV": 0.0, "states_at_fermi_level_per_eV_per_atom": 0.85, "unenhanced_sommerfeld_coefficient_mJ_per_K2_per_mol_of_atoms": 2.01, "density_g_per_cm3": 5.94, "volume_Å3_per_atom": 14.42, "magnetic_order": "none", "dimensions_of_bonding": 3, "is_polar": false, "nearest_neighbours_Å": {"Ti–Co": 2.33}, "neighbours": {"Ti1": "4 Co at 2.46 Å and 8 Ti (2 at 2.72, 2 at 2.84 and 4 at 2.93 Å) [icosahedron]", "Ti2": "4 Co (2 at 2.33 and 2 at 2.53 Å) and 8 Ti (2 at 2.72, 2 at 2.83 and 4 at 2.96 Å) [icosahedron]", "Ti3": "6 Co (2 at 2.63, 2 at 3.07 and 2 at 3.08 Å) and 10 Ti at 2.83 to 3.12 Å", "Co": "10 Ti (6 at 2.33 to 2.63 and 4 at 3.07 to 3.08 Å) and 2 Co at 2.50 and 2.56 Å [distorted icosahedron]"}, "lowest_mixture_of_other_formulas": [{"formula": "TiCo", "space_group": "Pm-3m", "share_of_atoms": 0.667, "formation_energy_eV_per_atom": -0.408, "structure_is_from": "the Materials Project"}, {"formula": "Ti", "share_of_atoms": 0.333}], "energy_above_that_mixture_meV_per_atom": 82}, "measured": ["Measured on Ti2Co (Fd-3m): Sommerfeld coefficient 1.95 mJ/(K² mol of atoms) (by heat capacity, on a single crystal).", "Measured on Ti2Co (Fd-3m): band gap 0 eV (a metal, no gap).", "Measured on Ti2Co (Fd-3m): volume 12.70 Å³/atom (diffraction)."], "notes_on_the_results": {"notes": ["Another structure of this formula, one built by analogy with a form of Ti₂Rh, in space group I4/mmm, lies 68 meV per atom below the crystal. That structure has a formation energy of −0.258 eV per atom and 14.4 Å³ per atom, and is listed with 3 atoms in its primitive cell. On its own mesh of k-points, that structure's gap is zero in r²SCAN.", "Another structure of this formula, one from the Materials Project in space group Fd-3m, lies 17 meV per atom below the crystal.", "No lower state came from starting with parallel or opposed spins."]}, "run_times": {"relaxation_and_ground_state": ["The learned potential PET-OMat, first guess at the structure, which DFT may not use (12 atoms): 13 s on 4 vCPUs (Intel Xeon).", "r²SCAN single point, 10 runs (12 atoms): from 17 s (180 k-points, light settings) to 68 s (180 k-points, spin-polarised, light settings) on 4 vCPUs (Intel Xeon), summing to 7.0 min.", "r²SCAN single point, 6 runs (spin-polarised, light settings): from 13 s (12 atoms, 180 k-points) to 35 s (24 atoms, 90 k-points) on 16 vCPUs (Intel Xeon), summing to 2.2 min.", "r²SCAN relaxation (12 atoms, 256 k-points, 6 steps): 18 s on 16 vCPUs (Intel Xeon).", "r²SCAN single point with band energies (12 atoms, 256 k-points, bands at 219 k-points): 21 s on 16 vCPUs (Intel Xeon).", "Together these used 75 vCPU-minutes."]}}